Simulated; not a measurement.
{"material": "amorphous SiO₂/largely crystalline HfO₂ with an oxide layer of 75% Ga and 25% La", "family": "dipole layers between amorphous silica and largely crystalline hafnia", "design": {"dopant": "Ga", "codopant": "La", "share": 25}, "added_cations_1e14_per_cm2": {"Ga": 5.44, "La": 1.81}, "method": "Learned potentials made this structure. NEP89 quenched the two films, and PET-MAD relaxed them, and then, with every mass set to 25 u, melted the middle of the stack at 5000 K, held it at 3200 K for 4.5 ps, cooled it to 1400 K in 9 ps and then to 100 K, and relaxed it. r²SCAN at 500 eV (PAW, Γ point, dipole correction) then relaxed it for up to 12 steps, towards 0.12 eV/Å. Atoms tagged 0 stayed where the potentials put them, and those tagged 2 moved as one body. The undoped stacks' and crystalline oxides' values were calculated beforehand in the DFT code, with the same PAW files. A threshold shift is the vacuum step of a blank, which is the same stack with a layer of HfO₂, less this stack's.", "check_against_measurements": "This method missed its check: for six elements, differences between mean shifts were 0.32 V off, where 0.25 was allowed and predicting no change gives 0.44. That supports a large change's direction, and not its size. The other quantities are unchecked. No measured shift was compared for Ga.", "limits": "There is no silicon channel, gate metal or fixed charge, and the layer was put at the interface by hand. The potentials have no explicit long-range electrostatics. PET-MAD's energies favour large dipoles more than r²SCAN's do, so it probably exaggerates differences between layers. The slab's free faces can set its gap. The melt's height is fixed by an assumed volume for each oxide, which the added thickness mostly repeats.", "note": "This is one small glass. Its step scatters from glass to glass by 0.6 to 1.2 V, depending on the layer, so only the mean of many is a prediction. A state's shares are as the DFT code divides it among the atoms, and another division would give other shares.", "zero_of_the_shifts": "The blank only adds HfO₂ to HfO₂, which should shift nothing, yet its vacuum step lies 0.26 ± 0.05 V from that of the stack with no layer, for an unknown cause. So the zero of these shifts is unsure by about that much, and those from the blank were mostly more negative than the measured ones. This layer's mean shift is negative from the blank and positive from the stack with no layer, so the calculation doesn't show which way it moves a threshold.", "threshold_shift_of_all_cells_V": {"mean": -0.151, "standard_error": 0.07, "cells": 128, "mean_from_the_stack_with_no_layer": 0.114}, "r2SCAN": {"vacuum_step_hafnia_less_silica_eV": -1.887, "slab_gap_eV": 4.172, "highest_filled_state_shares": {"O": 0.94, "Si": 0.04, "Hf": 0.0, "Ga": 0.0, "La": 0.02}, "lowest_empty_state_shares": {"O": 0.4, "Si": 0.0, "Hf": 0.58, "Ga": 0.02, "La": 0.0}, "threshold_shift_V": 0.328, "largest_force_left_eV_per_angstrom": 0.088, "dopants": {"Ga": {"effective_coordination_number": 4.2, "oxygen_bond_angstrom": 1.878, "share_of_its_oxygens_on_Si": 0.42, "share_of_its_oxygens_on_Hf": 0.37}, "La": {"effective_coordination_number": 5.44, "oxygen_bond_angstrom": 2.502, "share_of_its_oxygens_on_Si": 0.92, "share_of_its_oxygens_on_Hf": 0.08}}, "Si_O_Si_bridges": 40, "oxygens_on_one_Si": 16, "O_O_bonds": 0}, "structure_from_the_learned_potentials": {"cell_angstrom": [10.5, 10.5, 29.0], "elements": "O O Si O O O O Si Si O O Si O O O Si O O Si Si Si O O Si O O O Si O O Si Si O O O O O Si Si O O O Si Si O O Si O O Si O O O O O O O O O Si O Si Si O O O O Si Si O O Si O Hf O Hf O Hf Hf O O Hf Hf O O O O Hf O O O O O O O Hf O Hf O Hf O Hf O O Hf O O Hf O O O Hf O Hf O O O O O Hf O O O Hf O O O O Hf Hf O Hf Hf Hf O O O Hf O O O O O Hf O Ga O Ga O O La O O O O Ga O Ga O Ga O Ga La O", "tags": "01110100010100111001001000001100110001001010111011101010000110101111011111221112112122221122211211111212211122222222111112111212122112122221122211111111111111111111", "positions_angstrom": [[2.293, 9.936, 7.29], [7.422, 0.366, 10.419], [1.156, 7.19, 16.126], [2.844, 5.613, 10.694], [10.026, 10.475, 7.496], [7.213, 5.109, 13.107], [7.614, 9.796, 6.187], [3.198, 8.731, 6.696], [0.568, 2.601, 8.763], [6.502, 0.976, 13.073], [9.346, 1.275, 5.399], [3.77, 0.146, 11.974], [1.461, 1.271, 8.771], [9.196, 4.045, 5.53], [9.348, 4.662, 14.242], [7.02, 5.756, 9.682], [5.374, 3.401, 12.845], [6.15, 9.936, 8.342], [1.002, 10.329, 8.19], [0.143, 4.299, 15.188], [3.392, 6.002, 7.572], [3.493, 7.612, 7.849], [1.134, 3.174, 14.512], [0.441, 7.893, 5.896], [5.853, 1.203, 6.381], [0.282, 7.858, 7.537], [1.754, 5.787, 7.639], [6.083, 5.442, 6.838], [9.967, 3.548, 16.399], [4.776, 0.212, 10.666], [0.398, 6.431, 8.348], [9.341, 2.633, 6.319], [7.861, 6.849, 10.484], [5.955, 5.059, 10.768], [2.081, 8.043, 5.624], [0.166, 2.857, 7.221], [4.703, 9.292, 6.214], [2.967, 4.238, 9.835], [6.062, 10.117, 6.726], [10.09, 9.16, 5.315], [7.611, 3.067, 11.428], [6.029, 2.026, 8.841], [6.462, 4.177, 12.011], [9.2, 10.286, 6.09], [0.741, 9.509, 9.553], [1.409, 3.837, 9.359], [1.324, 9.4, 11.036], [9.614, 5.577, 7.752], [9.859, 4.398, 11.46], [5.326, 1.94, 13.562], [9.763, 2.463, 9.757], [6.267, 6.156, 8.281], [8.36, 4.8, 18.064], [4.55, 5.86, 6.371], [2.184, 0.261, 11.424], [10.116, 6.56, 5.384], [7.469, 5.895, 6.065], [5.995, 3.833, 6.842], [8.076, 2.392, 7.299], [6.055, 0.511, 9.599], [3.696, 9.45, 13.084], [9.087, 5.544, 6.175], [8.879, 3.656, 10.449], [3.85, 4.76, 8.542], [2.339, 8.14, 11.027], [0.989, 6.323, 12.481], [1.11, 0.344, 14.448], [1.717, 6.648, 11.111], [6.465, 2.39, 7.324], [8.017, 4.475, 9.371], [0.486, 6.609, 9.941], [7.798, 5.069, 14.665], [6.513, 7.224, 19.806], [8.424, 0.712, 19.531], [4.776, 0.555, 21.676], [8.268, 1.817, 23.255], [1.583, 7.04, 17.726], [1.304, 5.873, 19.574], [8.219, 8.367, 15.727], [6.514, 2.968, 23.684], [6.519, 4.634, 19.878], [6.377, 8.673, 18.253], [10.014, 4.403, 22.152], [8.507, 9.974, 17.945], [4.775, 5.805, 21.67], [10.02, 0.526, 23.629], [1.264, 0.56, 21.671], [4.77, 7.064, 23.252], [1.298, 4.336, 18.285], [7.004, 4.315, 15.824], [10.023, 8.218, 23.682], [8.271, 8.533, 21.869], [4.772, 8.532, 21.863], [5.383, 1.954, 18.03], [3.083, 4.675, 20.034], [4.768, 1.817, 23.255], [10.11, 1.899, 19.853], [4.797, 5.98, 19.541], [0.696, 1.638, 17.617], [6.613, 3.741, 17.777], [4.614, 9.895, 18.121], [1.265, 1.818, 23.254], [1.304, 9.61, 18.157], [1.264, 3.284, 21.862], [1.267, 7.068, 23.249], [3.013, 9.946, 20.027], [2.992, 2.841, 16.625], [9.942, 3.351, 18.364], [6.524, 0.527, 23.626], [4.767, 3.279, 21.86], [3.017, 5.775, 23.614], [10.02, 9.655, 22.155], [8.263, 5.81, 21.672], [3.016, 4.398, 22.15], [8.265, 3.284, 21.864], [1.259, 5.808, 21.669], [3.073, 0.364, 15.986], [2.971, 7.192, 19.854], [6.541, 10.216, 19.878], [10.007, 8.629, 18.336], [10.097, 7.136, 19.641], [3.018, 8.215, 23.68], [2.961, 1.945, 19.356], [4.632, 0.76, 19.55], [9.99, 4.674, 20.047], [6.518, 5.775, 23.628], [4.751, 7.392, 18.011], [6.518, 8.217, 23.685], [3.059, 8.533, 18.399], [6.523, 9.65, 22.158], [8.276, 0.56, 21.673], [1.252, 0.749, 19.42], [8.239, 6.094, 19.547], [6.516, 4.402, 22.154], [7.984, 2.324, 18.44], [10.015, 2.969, 23.682], [3.018, 0.526, 23.622], [8.269, 7.065, 23.256], [3.016, 2.967, 23.68], [0.876, 5.733, 15.496], [10.03, 9.882, 20.018], [1.27, 8.535, 21.858], [10.014, 5.776, 23.624], [3.021, 9.651, 22.155], [8.176, 7.52, 17.889], [4.362, 1.588, 16.472], [5.427, 2.055, 15.141], [7.878, 1.17, 11.949], [9.617, 1.302, 12.493], [3.862, 1.443, 12.982], [9.281, 6.705, 12.268], [0.145, 9.117, 12.106], [10.257, 8.058, 16.295], [6.486, 8.952, 16.31], [3.22, 3.064, 10.87], [3.044, 3.589, 18.332], [2.306, 8.098, 15.47], [1.569, 1.716, 15.936], [8.787, 9.376, 14.173], [2.665, 9.69, 14.598], [7.944, 6.676, 14.829], [10.134, 10.317, 13.453], [1.278, 2.735, 12.135], [4.714, 4.573, 18.025]]}, "structure_after_r2SCAN": {"cell_angstrom": [10.5, 10.5, 29.0], "elements": "O O Si O O O O Si Si O O Si O O O Si O O Si Si Si O O Si O O O Si O O Si Si O O O O O Si Si O O O Si Si O O Si O O Si O O O O O O O O O Si O Si Si O O O O Si Si O O Si O Hf O Hf O Hf Hf O O Hf Hf O O O O Hf O O O O O O O Hf O Hf O Hf O Hf O O Hf O O Hf O O O Hf O Hf O O O O O Hf O O O Hf O O O O Hf Hf O Hf Hf Hf O O O Hf O O O O O Hf O Ga O Ga O O La O O O O Ga O Ga O Ga O Ga La O", "tags": "01110100010100111001001000001100110001001010111011101010000110101111011111221112112122221122211211111212211122222222111112111212122112122221122211111111111111111111", "positions_angstrom": [[2.293, 9.936, 7.29], [7.551, 0.398, 10.329], [1.387, 7.291, 16.012], [2.837, 5.528, 10.754], [10.026, 10.475, 7.496], [7.368, 5.17, 13.041], [7.614, 9.796, 6.187], [3.198, 8.731, 6.696], [0.568, 2.601, 8.763], [6.651, 0.976, 12.969], [9.346, 1.275, 5.399], [3.902, 0.169, 11.944], [1.461, 1.271, 8.771], [9.196, 4.045, 5.53], [9.563, 4.747, 14.127], [7.049, 5.786, 9.664], [5.512, 3.426, 12.848], [6.15, 9.936, 8.342], [1.002, 10.329, 8.19], [0.365, 4.411, 15.066], [3.392, 6.002, 7.572], [3.493, 7.612, 7.849], [1.354, 3.276, 14.407], [0.441, 7.893, 5.896], [5.853, 1.203, 6.381], [0.282, 7.858, 7.537], [1.754, 5.787, 7.639], [6.083, 5.442, 6.838], [10.199, 3.67, 16.288], [4.904, 0.213, 10.657], [0.398, 6.431, 8.348], [9.341, 2.633, 6.319], [7.906, 6.903, 10.402], [6.011, 5.1, 10.776], [2.081, 8.043, 5.624], [0.166, 2.857, 7.221], [4.703, 9.292, 6.214], [3.006, 4.206, 9.825], [6.062, 10.117, 6.726], [10.09, 9.16, 5.315], [7.705, 3.109, 11.413], [6.029, 2.026, 8.841], [6.566, 4.221, 11.996], [9.2, 10.286, 6.09], [0.79, 9.506, 9.553], [1.438, 3.813, 9.375], [1.473, 9.407, 10.995], [9.614, 5.577, 7.752], [9.933, 4.48, 11.375], [5.503, 1.941, 13.51], [9.767, 2.487, 9.745], [6.267, 6.156, 8.281], [8.606, 4.956, 17.929], [4.55, 5.86, 6.371], [2.328, 0.265, 11.374], [10.116, 6.56, 5.384], [7.469, 5.895, 6.065], [5.995, 3.833, 6.842], [8.076, 2.392, 7.299], [6.138, 0.522, 9.58], [3.844, 9.452, 13.024], [9.087, 5.544, 6.175], [8.928, 3.721, 10.414], [3.85, 4.76, 8.542], [2.453, 8.118, 10.94], [1.029, 6.434, 12.48], [1.29, 0.421, 14.389], [1.771, 6.655, 11.1], [6.465, 2.39, 7.324], [8.028, 4.498, 9.34], [0.535, 6.624, 9.935], [8.018, 5.144, 14.561], [6.768, 7.377, 19.668], [8.692, 0.852, 19.38], [5.053, 0.732, 21.528], [8.545, 1.994, 23.107], [1.797, 7.16, 17.613], [1.562, 6.023, 19.427], [8.441, 8.457, 15.613], [6.791, 3.145, 23.536], [6.782, 4.792, 19.747], [6.628, 8.822, 18.127], [10.292, 4.579, 22.004], [8.777, 10.121, 17.794], [5.053, 5.981, 21.522], [10.298, 0.703, 23.481], [1.542, 0.737, 21.523], [5.047, 7.241, 23.104], [1.559, 4.462, 18.163], [7.238, 4.376, 15.716], [10.301, 8.394, 23.534], [8.549, 8.71, 21.72], [5.05, 8.708, 21.715], [5.637, 2.104, 17.939], [3.351, 4.825, 19.891], [5.046, 1.994, 23.107], [10.373, 2.047, 19.725], [5.051, 6.14, 19.392], [0.931, 1.763, 17.492], [6.866, 3.87, 17.664], [4.872, 10.056, 17.969], [1.543, 1.994, 23.105], [1.564, 9.746, 18.014], [1.542, 3.461, 21.714], [1.545, 7.244, 23.1], [3.283, 10.089, 19.876], [3.246, 2.94, 16.501], [10.189, 3.496, 18.243], [6.802, 0.703, 23.478], [5.045, 3.455, 21.712], [3.295, 5.952, 23.466], [10.298, 9.831, 22.007], [8.541, 5.987, 21.523], [3.294, 4.574, 22.001], [8.543, 3.46, 21.716], [1.537, 5.985, 21.52], [3.28, 0.459, 15.903], [3.231, 7.344, 19.688], [6.81, 10.367, 19.744], [10.271, 8.776, 18.191], [10.361, 7.296, 19.508], [3.296, 8.392, 23.532], [3.219, 2.091, 19.211], [4.889, 0.9, 19.422], [10.249, 4.839, 19.901], [6.796, 5.952, 23.48], [5.013, 7.539, 17.869], [6.796, 8.393, 23.537], [3.316, 8.677, 18.221], [6.801, 9.827, 22.009], [8.553, 0.736, 21.525], [1.514, 0.892, 19.273], [8.506, 6.256, 19.403], [6.794, 4.578, 22.006], [8.243, 2.466, 18.319], [10.293, 3.145, 23.534], [3.296, 0.702, 23.474], [8.547, 7.241, 23.108], [3.294, 3.143, 23.532], [1.116, 5.83, 15.396], [10.296, 10.031, 19.87], [1.548, 8.711, 21.71], [10.292, 5.953, 23.476], [3.299, 9.827, 22.007], [8.437, 7.673, 17.77], [4.593, 1.657, 16.4], [5.692, 2.045, 15.083], [8.028, 1.196, 11.857], [9.764, 1.358, 12.425], [4.024, 1.446, 12.972], [9.327, 6.867, 12.174], [0.318, 9.158, 12.095], [10.502, 8.179, 16.141], [6.717, 9.056, 16.191], [3.306, 3.007, 10.809], [3.308, 3.733, 18.186], [2.577, 8.196, 15.432], [1.807, 1.827, 15.82], [8.932, 9.447, 14.033], [2.861, 9.783, 14.532], [8.172, 6.75, 14.739], [10.32, 10.394, 13.394], [1.331, 2.813, 12.052], [4.97, 4.72, 17.889]]}, "run_times": ["melt and quench of 2 cells with the learned potential PET-MAD, 64 runs (164 atoms): 2,254 to 5,695 s each on 4 vCPUs (AMD EPYC, Intel Xeon).", "r²SCAN relaxation, 128 runs (164 atoms): 129 to 1,368 s each on 16 vCPUs (AMD EPYC, Intel Xeon).", "HSE06 single point, 4 runs (164 atoms): 398 to 776 s each on 16 vCPUs (AMD EPYC)."]}